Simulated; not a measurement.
{"material": "amorphous Si₄₂Al₃₈B₂₀ oxide", "family": "silicate glasses and oxynitrides", "design": {"base": "Si", "second": "Al", "second_percent": 38, "third": "B", "third_percent": 20, "fourth": null, "fourth_percent": 0, "nitrogen": 0}, "nominal_atomic_percent": {"Al": 14.02, "B": 7.38, "O": 63.1, "Si": 15.5}, "method": "One cell of this glass, which learned potentials quenched from the melt and DFT then relaxed. One cell's values scatter about the glass's. Springs kept the hot anions from pairing. So fast a quench leaves more disorder than a real glass has, and the composition may really crystallise or unmix. VASP then calculated the cells in r²SCAN+rVV10 at one k-point, without spin. A cell counts as relaxed if no force is over 0.15 eV/Å. A learned potential proposes how the ions follow a strain or a field, and directions in which it slides are pinned. That can leave one cell's modulus a fifth too high. The moduli are Voigt's averages, an upper bound. Neighbours are counted within 1.32 times the cation's usual distance to its three nearest anions, and their means are over the cations. The mean bond length averages each kind of bond's median. The formation energy is from the elements' crystals and molecules, whose runs had their own cutoff and k-meshes, with no correction. The electrons' responses are plain r²SCAN's. The spectrum is of independent electrons on a finer mesh, with the empty bands raised by HSE06's shift. Tauc's line is fitted where α is 30,000 to 200,000 per cm, and no gap is given where it ends well below the cells' lowest transitions. The index is at 633 nm, from ε∞ in a finite field, with that spectrum's dispersion.", "check_against_measurements": {"summary": "Against measurements on dense films and bulk glasses of oxides and oxynitrides, this method's mean error, and its root-mean-square error in a change, were: density 1% low and 5% (45 cases); Young's modulus 18% low and 21% (29 cases); index 1% high and 3% (34 cases); dielectric constant κ 3% low and 37% (76 cases); Tauc gap 13% low and 23% (31 cases, and 1 with no value). Over amorphous materials of all sorts, they were 1% high and 2% for 50 bond lengths, and 1% high and 13% for 53 coordination numbers. No formation energy or thermal conductivity was compared.", "properties": {"density": {"bar": "met", "least_change_taken_as_resolved": "12%"}, "Young's modulus": {"bar": "missed, with an error in a change of 21% (23% among films), against a bar of 11% and 64% for predicting no change", "least_change_taken_as_resolved": "26%"}, "refractive index": {"bar": "missed, with an error in a change of 4.1% among films, against a bar of 3.5% and 19% for predicting no change", "least_change_taken_as_resolved": "7%"}, "dielectric constant κ": {"bar": "missed, with an error in a change of 37% (45% among films), against a bar of 15% and 90% for predicting no change", "least_change_taken_as_resolved": "57%"}, "Tauc gap": {"bar": "missed, with an error in a change of 23%, against a bar of 9% and 39% for predicting no change", "least_change_taken_as_resolved": "26%"}, "mean bond length": {"bar": "missed, with an error in a change of 2.7% among films, against a bar of 2% and 22% for predicting no change", "least_change_taken_as_resolved": "4%"}, "mean coordination number": {"bar": "missed, with an error in a change of 13% (15% among films), against a bar of 10% and 69% for predicting no change", "least_change_taken_as_resolved": "17%"}}}, "atoms_in_the_cell": {"Al": 15, "B": 7, "O": 65, "Si": 16}, "density_g_per_cm3": 2.4, "youngs_modulus_gpa": 85.297, "mean_coordination": 4.0, "mean_bond_length_angstrom": 1.648, "formation_energy_ev_per_atom": -2.944, "static_dielectric_constant": 5.494, "refractive_index": 1.524, "tauc_gap_ev": 6.55, "bulk_modulus_gpa": 54.28, "shear_modulus_gpa": 34.447, "electronic_dielectric_constant": 2.295, "hse06_gap_between_levels_at_gamma_ev": 6.283, "failures": [], "structure_from_the_learned_potential": {"cubic_cell_side_angstrom": 11.131, "positions_angstrom": {"Al": [[9.539, 11.057, 3.087], [8.219, 8.877, 0.872], [1.719, 4.423, 3.033], [4.532, 8.066, 9.434], [7.25, 0.211, 1.304], [8.323, 2.812, 2.662], [6.16, 10.241, 6.974], [2.039, 7.139, 7.462], [1.173, 9.372, 5.989], [3.42, 0.433, 5.017], [0.105, 1.728, 1.894], [10.249, 8.008, 8.192], [4.176, 5.939, 1.256], [2.922, 9.217, 0.547], [11.078, 5.77, 10.634]], "B": [[1.568, 3.542, 9.701], [1.901, 1.229, 8.883], [1.903, 6.694, 1.258], [5.641, 10.291, 10.875], [1.046, 10.69, 3.636], [5.664, 2.12, 6.643], [2.85, 3.153, 5.174]], "O": [[1.4, 9.299, 10.86], [4.731, 10.342, 5.68], [4.674, 4.332, 0.795], [9.586, 5.444, 0.199], [0.51, 8.222, 7.143], [4.485, 9.331, 10.758], [0.712, 6.884, 0.696], [6.36, 6.011, 7.478], [10.419, 9.502, 9.226], [4.786, 5.947, 2.892], [8.22, 1.163, 0.292], [9.624, 1.65, 2.635], [2.104, 0.333, 3.915], [11.014, 7.247, 9.601], [9.13, 10.855, 4.718], [7.675, 11.058, 6.932], [8.55, 3.584, 4.168], [8.898, 3.255, 10.084], [7.407, 7.36, 0.749], [5.586, 5.122, 5.232], [1.124, 2.943, 2.491], [6.41, 7.689, 9.297], [8.333, 10.161, 2.147], [3.627, 2.102, 5.49], [10.828, 1.767, 0.206], [5.45, 0.066, 1.05], [6.959, 9.858, 0.076], [2.808, 8.244, 6.204], [10.336, 10.785, 6.984], [5.575, 3.352, 3.344], [4.955, 6.742, 10.935], [6.677, 8.577, 6.79], [3.66, 1.927, 1.143], [3.062, 10.484, 1.7], [3.082, 7.352, 8.814], [0.716, 4.565, 9.724], [0.677, 9.606, 4.38], [0.869, 5.362, 4.209], [0.186, 11.085, 2.609], [1.073, 0.156, 8.746], [1.377, 2.477, 8.839], [10.394, 4.322, 6.04], [9.614, 0.924, 9.182], [7.168, 5.252, 10.331], [4.605, 0.812, 3.416], [2.651, 3.545, 10.522], [7.067, 1.41, 2.816], [3.221, 0.904, 9.052], [3.278, 4.111, 4.156], [5.674, 11.11, 9.722], [4.598, 9.418, 7.989], [5.365, 1.092, 7.544], [7.911, 4.239, 6.532], [6.176, 1.739, 5.4], [1.648, 3.349, 5.71], [7.905, 3.818, 1.362], [9.246, 1.951, 6.176], [2.44, 10.623, 6.419], [2.342, 5.463, 1.722], [8.712, 7.357, 7.905], [2.968, 7.568, 1.238], [1.438, 5.68, 6.834], [9.887, 8.754, 0.472], [5.031, 2.499, 10.021], [5.585, 3.38, 7.131]], "Si": [[4.037, 3.106, 0.053], [0.769, 4.764, 5.703], [4.08, 0.549, 1.823], [6.391, 4.694, 6.565], [9.406, 1.789, 10.556], [7.119, 7.413, 7.763], [4.805, 1.18, 9.13], [10.638, 11.011, 8.579], [8.382, 4.427, 11.095], [5.86, 1.854, 3.812], [11.128, 8.59, 10.641], [9.061, 3.488, 5.674], [4.867, 4.712, 3.862], [9.018, 0.347, 6.173], [6.575, 6.689, 10.71], [3.674, 9.536, 6.676]]}}, "structure_relaxed_by_dft": {"cubic_cell_side_angstrom": 11.087, "positions_angstrom": {"Al": [[9.534, 11.006, 3.064], [8.197, 8.81, 0.898], [1.707, 4.402, 3.023], [4.501, 8.093, 9.346], [7.243, 0.191, 1.306], [8.295, 2.798, 2.65], [6.115, 10.239, 6.981], [2.087, 7.177, 7.361], [0.755, 9.759, 6.145], [3.41, 0.401, 5.02], [0.116, 1.717, 1.839], [10.246, 7.955, 8.152], [4.147, 5.938, 1.239], [2.921, 9.193, 0.534], [11.025, 5.688, 10.536]], "B": [[1.565, 3.479, 9.611], [1.926, 1.168, 8.836], [1.879, 6.686, 1.242], [5.642, 10.243, 10.843], [1.029, 10.702, 3.635], [5.63, 2.118, 6.613], [2.833, 3.127, 5.179]], "O": [[1.391, 9.259, 10.823], [4.712, 10.31, 5.652], [4.628, 4.329, 0.783], [9.559, 5.386, 0.202], [0.558, 8.29, 7.108], [4.474, 9.308, 10.716], [0.687, 6.894, 0.638], [6.317, 6.011, 7.455], [10.319, 9.433, 9.19], [4.742, 5.935, 2.876], [8.194, 1.126, 0.26], [9.599, 1.643, 2.596], [2.1, 0.372, 3.911], [10.972, 7.175, 9.548], [9.088, 10.856, 4.698], [7.688, 11.006, 6.959], [8.524, 3.561, 4.159], [8.831, 3.237, 10.008], [7.375, 7.299, 0.768], [5.553, 5.102, 5.211], [1.122, 2.926, 2.461], [6.391, 7.682, 9.262], [8.32, 10.103, 2.16], [3.604, 2.073, 5.511], [10.793, 1.763, 0.151], [5.449, 0.07, 1.055], [6.953, 9.791, 0.099], [3.1, 7.985, 6.153], [10.401, 10.749, 6.92], [5.56, 3.34, 3.322], [4.921, 6.728, 10.893], [6.663, 8.581, 6.769], [3.653, 1.916, 1.14], [3.057, 10.432, 1.711], [3.015, 7.38, 8.821], [0.7, 4.493, 9.633], [0.554, 9.708, 4.442], [0.857, 5.341, 4.191], [0.213, 11.05, 2.544], [1.088, 0.091, 8.729], [1.398, 2.414, 8.742], [10.335, 4.347, 6.039], [9.581, 0.93, 9.085], [7.132, 5.237, 10.26], [4.595, 0.807, 3.416], [2.625, 3.485, 10.459], [7.058, 1.394, 2.804], [3.239, 0.852, 9.025], [3.256, 4.072, 4.132], [5.705, 11.06, 9.687], [4.584, 9.42, 7.954], [5.374, 1.071, 7.511], [7.848, 4.203, 6.525], [6.178, 1.745, 5.382], [1.638, 3.36, 5.723], [7.85, 3.787, 1.344], [9.254, 1.964, 6.19], [2.406, 10.474, 6.388], [2.279, 5.448, 1.693], [8.701, 7.31, 7.852], [2.944, 7.55, 1.236], [1.384, 5.71, 6.839], [9.864, 8.681, 0.515], [5.026, 2.491, 9.975], [5.509, 3.374, 7.106]], "Si": [[4.018, 3.089, 0.044], [0.757, 4.781, 5.702], [4.075, 0.544, 1.829], [6.335, 4.686, 6.56], [9.358, 1.777, 10.475], [7.103, 7.406, 7.728], [4.819, 1.159, 9.096], [10.603, 10.92, 8.601], [8.324, 4.402, 11.034], [5.85, 1.844, 3.796], [0.053, 8.41, 10.71], [9.021, 3.496, 5.672], [4.833, 4.695, 3.842], [8.976, 0.38, 6.15], [6.532, 6.671, 10.662], [3.671, 9.391, 6.596]]}}, "run_times": ["melt and quench on the learned potential PET-MAD-S 1.6 (with VASP's single points, to correct its pressure), 6 runs (100 to 103 atoms): 7,105 to 9,370 s each on 4 vCPUs (AMD EPYC).", "r²SCAN+rVV10 relaxation in VASP, 6 runs (100 to 103 atoms): 163 to 798 s each on 16 vCPUs (AMD EPYC).", "r²SCAN response to a field in VASP, 4 runs (100 to 103 atoms): 903 to 1,443 s each on 16 vCPUs (AMD EPYC).", "r²SCAN response to a field in VASP (again, by damped steps, as the Born charges had missed their sum rule), 3 runs (103 atoms): 1,242 to 2,141 s each on 16 vCPUs (AMD EPYC, Intel Xeon).", "r²SCAN+rVV10 force constants in VASP, 4 runs (100 to 103 atoms): 619 to 749 s each on 16 vCPUs (AMD EPYC, Intel Xeon).", "r²SCAN+rVV10 elastic constants in VASP, 6 runs (100 to 103 atoms): 841 to 1,292 s each on 16 vCPUs (AMD EPYC, Intel Xeon).", "HSE06 levels in VASP, 4 runs (100 to 103 atoms): 108 to 157 s each on 16 vCPUs (AMD EPYC).", "r²SCAN optical spectrum in VASP, 4 runs (100 to 103 atoms): 651 to 762 s each on 16 vCPUs (AMD EPYC)."]}